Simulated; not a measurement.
{"formula": "MoO3", "space_group": "Cmcm", "property": "point defect", "of": {"defect": "O vacancy", "site": ["O", "4c", 0, 0.2239, 0.25]}, "method": {"name": "r²SCAN+rVV10 supercell at one k-point, searched from several starting structures in PBEsol, corrected for its size, and set against HSE06's band edges", "program": "VASP 6.6.1, with our DFT code for the band edges and the permittivity, and pydefect 0.10.1 for the correction", "known_error": "Seven anion vacancies' levels were 0.6 eV from measured ones on average; formation energies were 0.5 eV off for Schottky and Frenkel pairs, nearly all in halides, and a like calculation of neutral oxygen vacancies was 0.8 eV off."}, "notes": ["An element's sites are numbered in the order in which the structure lists them."], "caution": "Some of these results are doubtful; see the notes after them.", "structure": {"cell": {"a": 3.744, "b": 14.083, "c": 3.725}, "sites": [["Mo", "4c", 0, 0.1058, 0.25], ["O", "4c", 0, 0.2239, 0.25], ["O", "4c", 0, 0.5847, 0.25], ["O", "4c", 0, 0.931, 0.25]], "relaxed_in": "r²SCAN+rVV10", "starting_structure": "a calculated one from the Materials Project"}, "values": {"stable_charges": null, "transition_levels": null, "formation_energy_with_fermi_level_at_valence_band_top_eV": null, "formation_energy_with_fermi_level_in_mid_gap_eV": null}, "ground_state": {"method": "r²SCAN+rVV10", "program": "our DFT code", "energy_above_hull_meV_per_atom": 47, "magnetic_order": "none"}, "notes_on_the_results": {"notes": ["By its imaginary polar vibration the perfect crystal would distort at 0 K, and these numbers are for the undistorted form.", "Charges from +2 to 0 were calculated, in a supercell of 72 atoms whose images lie 9.7 Å apart. There, at one mean-value k-point, away from Γ, VASP relaxed 16 defect structures with PBEsol, and then, with r²SCAN+rVV10, the best at each charge that the defect held. A relaxation stops, often at its first step in the second functional, once it is predicted to gain under 4 meV more in the first or 8 meV in the second, and that gain is counted. One that runs out of steps may have up to 50 meV left. The size correction (after Kumagai and Oba) uses a static permittivity taken as 6 to over 200 by axis. In our DFT code's perturbation theory with r²SCAN a polar vibration is imaginary, at 296i cm⁻¹, so the crystal has no static permittivity of its own, and that vibration is taken as real and very soft. Each of three sites of O had its own search through the charges. The numbers here are for the site O1, on which the defect costs least in PBEsol at a charge of +2.", "In our DFT code's perturbation theory with r²SCAN a polar vibration at Γ is imaginary, at 296i cm⁻¹, so the crystal would distort, unless zero-point motion or heat holds it. The numbers below are for its undistorted form, and may include some of that distortion's gain. Any correction for the cell's size uses a stand-in for its permittivity. So they are printed only as calculated, and, whatever is said below, none counts as a value.", "The band edges are HSE06's, by our DFT code, 1.1 eV apart. Aligned by the mean electrostatic potential, HSE06's valence-band top lies 0.62 eV below r²SCAN+rVV10's, and its conduction-band bottom 0.14 eV above r²SCAN+rVV10's, whose gap is 0.34 eV with the supercell's settings. Unless it is said below, a deep level stays put while those edges move, so its depth changes by that edge's shift.", "The defect's levels aren't settled, since the perfect crystal itself gains by the distortion that the defect sets off.", "What follows is what came out all the same, and none of it is settled. Started from the distortion around one of the defect's states, the perfect supercell falls by 0.42 eV in PBEsol, and each state's energy may hold a gain of that kind. As the Fermi level rises through the gap, the defect's charge goes from +2 to +1, then 0. (+2/+1) is shallow: no deeper state of its electron was found, and a hydrogen-like model with a calculated band mass of 0.28 free-electron masses binds it by under 0.01 eV. (+1/0) is shallow: no deeper state of its electron was found, and a hydrogen-like model with a calculated band mass of 0.28 free-electron masses binds it by under 0.01 eV.", "At a charge of +2, its nearest Mo (at first 1.66 Å away) moves about 0.6 Å outwards.", "Formation energy, not settled: −1.15 eV with the Fermi level in mid-gap (−2.25 eV at the valence-band top and −0.06 eV at the conduction-band bottom), with a chemical potential, counted from the element at 0 K, of 0.00 eV for O. By these energies the crystal can't form from O₂ at 1000 K and 1 bar (−1.10 eV for O), so, of the growths that its competing phases allow, the one that needs the least of that gas is taken, whether or not it is the best. Where the energy is below zero, the defect would form until it had moved the Fermi level. These energies put the crystal 3 meV per atom above its competing phases of other formulas, which is within the functional's error, so it is taken as level with them, which narrows the chemical potentials' range or fixes them.", "No run was made at a negative charge, since the search stops where PBEsol shows no level of the defect's own for more electrons, so such a state isn't ruled out.", "The levels on the other sites are only for information, and are from r²SCAN+rVV10's energies, counted from HSE06's valence-band top. On O2 it costs 0.63 eV more in mid-gap, and has (+2/+1) shallow, under 0.01 eV from the conduction-band bottom by a hydrogen-like model; (+1/0) shallow, under 0.01 eV from the conduction-band bottom by a hydrogen-like model, though that isn't settled. On O3 it costs 0.82 eV more in mid-gap, and has (+2/+1) shallow, under 0.01 eV from the conduction-band bottom by a hydrogen-like model; (+1/0) shallow, under 0.01 eV from the conduction-band bottom by a hydrogen-like model, though that isn't settled. On O2 and O3 the levels aren't settled, since the perfect crystal itself gains by the distortion that the defect sets off. So a lower state on another site may have been missed.", "The remaining notes are on the crystal's structure and ground state.", "The crystal lies 47 meV per atom above another structure of this formula, in space group P2_1/c.", "In r²SCAN+rVV10, a gap as narrow as this crystal's is often half the real one, or less."]}, "run_times": {"this_property": ["Our DFT code, r²SCAN single point, 2 runs (8 atoms): 6 s (100 k-points) and 7 s (384 k-points) on 4 vCPUs (AMD EPYC).", "Our DFT code, r²SCAN single point with band energies, 4 runs (8 atoms): from 6 s (280 k-points, bands at 11 k-points) to 14 s (280 k-points, bands at 215 k-points) on 4 vCPUs (AMD EPYC), summing to 34 s.", "Our DFT code, HSE06 single point with band energies (8 atoms, 189 k-points, bands at 2 k-points): 44 s on 16 vCPUs (AMD EPYC).", "Our DFT code, r²SCAN DFPT Γ-point phonons, permittivity and Born charges with their ground state (8 atoms, 280 k-points, 1,620-point k-mesh for the density and further k-points of its own for the field's response): 61 s on 16 vCPUs (AMD EPYC).", "pydefect, finite-size charge corrections, 16 runs: 3 to 25 s each on 4 vCPUs, summing to 80 s.", "Its runs, timed or not, include those on the perfect crystal, and any on an element, but not those behind its hull of competing phases."]}}